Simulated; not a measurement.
{"formula": "K2BiF8", "space_group": "C2/m", "property": "orbital make-up of the electronic states", "method": {"name": "r²SCAN, with Löwdin's projections of the states", "program": "our DFT code", "known_error": "In our tests on 61 crystals, our DFT code and VASP agreed within 0.05 eV on a centre and 1 point on a share nine times in ten, but another choice of orbitals often changes a share by 10 to 60% of itself, and typically moves a centre by 0.1 eV, or by 0.3 for an early metal's d and 0.7 for a metal's p."}, "notes": ["Our DFT code projects the states on free atoms' orbitals, made orthogonal by Löwdin's method, and our own script averages over energy, so counts and shares are approximate.", "A shell's centre is the mean energy of the middle 80% of its filled states, over all its element's atoms, and its marks are the means around their 10% and 90% points. Its count includes its share of the bonds, so a formally empty shell has one too.", "What a shell has below the lowest energy that is counted, as in the 2s bands of N, O and F, is left out, so its count can be short.", "Energies are from the valence-band top, and states are counted down to −12 eV, or −17 for K 3p and Bi 6s. A shell may have gaps between its marks, so its centre is a mean and needn't be a level. Weight in a distant band can pull a mark far out, and the centre too.", "The shares of the highest filled and the lowest empty state are means over any states that are degenerate with them. Those within 0.3 eV can differ, since a flatter band nearby can outweigh that state.", "The rest of the states lies in shells that aren't named, such as most elements' outer s, or in no orbital, as between the atoms. Most metals' empty p shells aren't projected on, so their neighbours' counts and shares take in part of that weight.", "These states are calculated without spin–orbit coupling, which would split Bi 6p.", "The remaining notes are on the crystal's structure and ground state.", "Where the moments lie on non-metals, the gap in r²SCAN can be far narrower than a hybrid functional's.", "r²SCAN can choose the wrong magnetic order, or give one to a crystal that really has none."], "caution": "The crystal's structure or ground state is in some doubt; see the notes after the results.", "values": {"filled_shells": {"K 3p": {"electrons_per_atom": 6.0, "centre_eV": -9.71, "lower_mark_eV": -9.8, "upper_mark_eV": -9.6}, "Bi 6s": {"electrons_per_atom": 0.9, "centre_eV": -8.88, "lower_mark_eV": -9.4, "upper_mark_eV": -8.8}, "Bi 6p": {"electrons_per_atom": 0.8, "centre_eV": -4.53, "lower_mark_eV": -4.7, "upper_mark_eV": -3.5}, "F 2p": {"electrons_per_atom": 5.5, "centre_eV": -2.25, "lower_mark_eV": -4.2, "upper_mark_eV": -0.7}}, "shares_within_0.3_eV_of_the_valence_band_top_percent": {"F 2p": 99, "the rest": 1}, "shares_within_0.3_eV_of_the_conduction_band_bottom_percent": {"F 2p": 83, "Bi 6s": 12, "the rest": 5}, "shares_of_the_highest_filled_state_percent": {"F 2p": 100}, "shares_of_the_lowest_empty_state_percent": {"F 2p": 84, "Bi 6s": 8, "the rest": 8}, "other_spins_edge_below_the_valence_band_top_eV": 0.47, "other_spins_edge_above_the_conduction_band_bottom_eV": 0.07, "top_and_bottom_have_opposite_spins": false}, "structure": {"cell": {"a": 10.71, "b": 7.914, "c": 4.905, "beta": 104.67}, "sites": [["K", "4i", 0.3332, 0, 0.5723], ["Bi", "2a", 0, 0, 0], ["F", "4i", 0.1145, 0, 0.7369], ["F", "4i", 0.4351, 0, 0.1142], ["F", "8j", 0.1172, 0.1742, 0.2318]], "relaxed_in": "r²SCAN", "starting_structure": "a calculated one from the Alexandria database"}, "ground_state": {"method": "r²SCAN", "program": "our DFT code", "energy_above_hull_meV_per_atom": 76, "magnetic_order": "ferromagnetic", "kind_of_order_is_decided_in_this_method": false}, "notes_on_the_results": {"notes": ["The highest energy at which K 3p holds most of the states is −9.53 eV, and the next band begins 0.55 eV above that.", "The remaining notes are on the crystal's structure and ground state.", "The magnetic order is undecided, since the lowest states are too close to rank with confidence."]}, "run_times": {"this_property": ["Our DFT code, r²SCAN single point with density of states (11 atoms, 96 k-points, 972-point k-mesh for the density of states, spin-polarised): 50 s on 16 vCPUs (Intel Xeon)."]}}